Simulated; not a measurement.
{"formula": "Cu3V(PO4)4", "space_group": "Pm", "property": "relaxed structure and formation energy", "method": {"name": "r²SCAN", "program": "dft", "known_error": "On oxides and halides in our tests, it missed measured formation enthalpies by 0.07 eV per atom and volumes by 1% on average. Its competing phases and elements may have used any of our builds. Put on one zero, their energies agreed within 0.13 meV per atom in nine of ten, but about one magnetic run in fifty ended in another state."}, "notes": ["The hull is built from a list of measured and predicted phases of these elements, in the same method. Most of those were relaxed by a learned potential and then loosely by DFT, which in a few left the potential's cell as it was.", "In our tests the cohesive energies of 22 transition metals missed by 0.4 eV per atom on average, and a compound carries its elements' errors in proportion.", "The states at the Fermi level are averaged over about 0.1 eV.", "A label such as Cu1 counts that element's sites, in the structure's order.", "The formation energy is relative to fcc Cu, bcc V, black P (measured enthalpies usually start from red P or else from white P, which lies higher) and O₂ molecules.", "Without a U, r²SCAN can turn an insulating oxide or halide with moments into a metal.", "r²SCAN can give a metal moments that are too large, or that the real one lacks, and can choose the wrong order."], "caution": "Some of these results are doubtful; see the notes after them.", "values": {"formation_energy_eV_per_atom": -1.869, "energy_above_hull_meV_per_atom": 86, "cohesive_energy_eV_per_atom": 5.01, "band_gap_eV": 0.0, "states_at_fermi_level_per_eV_per_atom": 0.07, "unenhanced_sommerfeld_coefficient_mJ_per_K2_per_mol_of_atoms": 0.16, "density_g_per_cm3": 3.87, "volume_Å3_per_atom": 11.1, "magnetic_order": "ferrimagnetic", "kind_of_order_is_decided_in_this_method": false, "net_moment_μB_per_formula_unit": 2.0, "dimensions_of_bonding": 3, "is_polar": true, "nearest_neighbours_Å": {"P–O": 1.48, "V–O": 1.77, "Cu–O": 1.86}, "neighbours": {"Cu1": "6 O at 1.90 to 2.13 Å [CuO₆ octahedron, uneven bonds, angles 68 to 111°]", "Cu2": "6 O (2 at 1.86, 2 at 2.05 and 2 at 2.46 Å) [CuO₆ octahedron, uneven bonds, angles 61 to 117°]", "Cu3": "6 O (4 at 1.88 to 2.01 and 2 at 2.27 Å) [CuO₆ octahedron, uneven bonds, angles 65 to 117°]", "V": "6 O at 1.77 to 1.98 Å", "P1, P2, P3 and P4": "4 O at 1.48 to 1.62 Å", "O1, O2, O3, O4, O6 and O8": "1 P at 1.48 to 1.53 Å and 1 Cu at 1.86 to 1.94 Å (P–O–Cu 125 to 139°)", "O5 and O7": "1 P at 1.53 to 1.62 Å and 1 V at 1.77 to 1.86 Å (P–O–V 140 to 152°)", "O9 and O11": "1 P at 1.53 to 1.56 Å and 2 Cu at 2.01 to 2.27 Å", "O10": "1 P at 1.57 Å, 1 V at 1.98 Å and 1 Cu at 2.05 Å", "O12": "1 P at 1.59 Å, 1 V at 1.89 Å (P–O–V 130°) and 1 Cu at 2.46 Å"}, "shortest_distances_of_other_pairs_Å": {"Cu–V": 3.69, "Cu–Cu": 3.72}, "lowest_mixture_of_other_formulas": [{"formula": "Cu2P2O7", "space_group": "C2/c", "share_of_atoms": 0.688, "formation_energy_eV_per_atom": -1.811, "structure_is_from": "the Materials Project"}, {"formula": "VO(PO4)", "space_group": "P4/n", "share_of_atoms": 0.292, "formation_energy_eV_per_atom": -2.433, "structure_is_from": "the Materials Project"}, {"formula": "O2", "space_group": "C2/m", "share_of_atoms": 0.021, "formation_energy_eV_per_atom": -0.028, "structure_is_from": "the Materials Project"}], "energy_above_that_mixture_meV_per_atom": 86}, "structure": {"cell": {"a": 4.777, "b": 5.793, "c": 9.631, "beta": 90.28}, "sites": [["Cu", "1a", 0, 0, 0], ["Cu", "1a", 0.3535, 0, 0.5101], ["Cu", "1b", 0.5217, 0.5, 0.9488], ["V", "1b", 0.8922, 0.5, 0.4469], ["P", "1a", 0.5469, 0, 0.8191], ["P", "1a", 0.862, 0, 0.3147], ["P", "1b", 0.0475, 0.5, 0.1255], ["P", "1b", 0.3153, 0.5, 0.6326], ["O", "1a", 0.1753, 0, 0.3375], ["O", "1a", 0.2326, 0, 0.8408], ["O", "1a", 0.5949, 0, 0.6618], ["O", "1a", 0.7713, 0, 0.1658], ["O", "1b", 0.0909, 0.5, 0.2926], ["O", "1b", 0.2865, 0.5, 0.7855], ["O", "1b", 0.6204, 0.5, 0.5841], ["O", "1b", 0.733, 0.5, 0.1138], ["O", "2c", 0.1996, 0.2895, 0.0671], ["O", "2c", 0.1494, 0.3024, 0.5565], ["O", "2c", 0.7057, 0.2052, 0.8889], ["O", "2c", 0.7284, 0.216, 0.3925]], "relaxed_in": "r²SCAN", "before_relaxation": {"source": "a calculated one from the Materials Project", "space_group": "Pm", "cell": {"a": 4.854, "b": 5.912, "c": 9.79, "beta": 90.61}, "sites": [["Cu", "1a", 0, 0, 0], ["Cu", "1a", 0.3826, 0, 0.5082], ["Cu", "1b", 0.5288, 0.5, 0.946], ["V", "1b", 0.9338, 0.5, 0.4462], ["P", "1a", 0.5432, 0, 0.8206], ["P", "1a", 0.8936, 0, 0.3181], ["P", "1b", 0.044, 0.5, 0.1215], ["P", "1b", 0.3666, 0.5, 0.6279], ["O", "1a", 0.2064, 0, 0.3347], ["O", "1a", 0.2308, 0, 0.8373], ["O", "1a", 0.6078, 0, 0.6664], ["O", "1a", 0.7891, 0, 0.1719], ["O", "1b", 0.1074, 0.5, 0.285], ["O", "1b", 0.3144, 0.5, 0.7793], ["O", "1b", 0.6729, 0.5, 0.5906], ["O", "1b", 0.7294, 0.5, 0.1155], ["O", "2c", 0.1906, 0.2923, 0.0615], ["O", "2c", 0.2041, 0.3055, 0.5496], ["O", "2c", 0.6994, 0.2012, 0.894], ["O", "2c", 0.7673, 0.2139, 0.3971]]}}, "notes_on_the_results": {"notes": ["DFT reaches this structure both by itself and after a learned potential has taken the relaxation's first steps. No distortion of lower symmetry was looked for, except any that an order of spins or orbitals brings, so the crystal may be unstable against one.", "Through their 6 O, Cu1 and Cu3 each share an edge with 1 P, and corners with 4 Cu (Cu–O–Cu 127 to 128°) and 4 P. Through its 6 O, Cu2 shares an edge with 1 P, and corners with 4 V and 4 P. Through its 6 O, V shares an edge with 1 P, and corners with 4 Cu and 4 P. Through its 4 O, each P shares edges with 0 to 1 Cu and 0 to 1 V, and corners with 2 to 4 Cu and 0 to 2 V.", "No other structure of this formula was found to lie lower.", "The magnetic order is undecided, since the lowest states are too close to rank with confidence.", "It has no gap, as the valence and conduction bands overlap, by at least 0.29 eV."]}, "run_times": {"relaxation_and_ground_state": ["The learned potential PET-OMat, first guess at the structure, which DFT may not use (24 atoms): 15 s on 4 vCPUs (AMD EPYC).", "r²SCAN single point, 20 runs: from 13 s (24 atoms, 36 k-points, spin-polarised) to 2.7 min (48 atoms, 192 k-points, spin-polarised) on 16 vCPUs, summing to 15 min.", "r²SCAN single point (24 atoms, 36 k-points, spin-polarised): 42 s on 4 vCPUs (AMD EPYC).", "r²SCAN relaxation, 4 runs (spin-polarised): from 28 s (24 atoms, 48 k-points, 7 steps) to 3.3 min (24 atoms, 140 k-points, 20 steps) on 16 vCPUs (AMD EPYC), summing to 6.2 min.", "r²SCAN single point with band energies, 3 runs (24 atoms, 384 k-points, spin-polarised): from 74 s (bands at 11 k-points) to 1.9 min (bands at 258 k-points) on 16 vCPUs (AMD EPYC), summing to 4.6 min.", "Together these used 7.0 vCPU-hours."]}}